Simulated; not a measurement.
{"formula": "CsCuPaTe4", "space_group": "P2_1/m", "property": "band gap", "method": {"name": "HSE06, without phonons or spin–orbit coupling, but for the values that name the coupling", "program": "dft", "known_error": "In our tests HSE06 closed several narrow gaps, of up to 0.3 eV, and an optical one of 0.75 eV. A zero can also be false where the real crystal has a lower symmetry."}, "notes": ["The calculation keeps the crystal's symmetry, so it could miss a gap that needs orbitals or charges to order, or atoms to pair.", "The remaining notes are on the crystal's structure and ground state.", "Few compounds of Pa have been made, so a missing competing phase is likelier than usual.", "DFT can miss strong correlation in the 5f bands of protactinium, so the real states at the Fermi level may be quite different."], "values": {"band_gap_eV": 0.0, "band_gap_with_spin_orbit_eV": 0.0}, "structure": {"cell": {"a": 7.399, "b": 6.329, "c": 10.371, "beta": 108.27}, "sites": [["Cs", "2e", 0.2031, 0.25, 0.0443], ["Cu", "2e", 0.7257, 0.25, 0.6611], ["Pa", "2e", 0.2736, 0.25, 0.5587], ["Te", "2e", 0.5515, 0.25, 0.8351], ["Te", "2e", 0.5661, 0.25, 0.4069], ["Te", "4f", 0.0132, 0.5058, 0.6924]], "relaxed_in": "r²SCAN+rVV10", "starting_structure": "a calculated one from the Alexandria database"}, "ground_state": {"method": "r²SCAN+rVV10", "program": "dft", "energy_above_hull_meV_per_atom": 11, "band_gap_eV": 0.0, "band_gap_with_spin_orbit_eV": 0.0, "magnetic_order": "none"}, "notes_on_the_results": {"notes": ["When HSE06 is made self-consistent with spin–orbit coupling, there is still no gap.", "The remaining notes are on the crystal's structure and ground state.", "Spin–orbit coupling takes the ground state's density of states at the Fermi level from 0.17 to 0.25 per eV per atom."]}, "run_times": {"this_property": ["HSE06 single point with band energies (14 atoms, 36 k-points, bands at 8 k-points): 5.5 min on 32 vCPUs (Intel Xeon).", "HSE06 single point (14 atoms, 36 k-points): 3.6 min on 32 vCPUs (Intel Xeon).", "r²SCAN+SOC single point with band energies (14 atoms, 72 k-points, with a search for the band edges over many further k-points): 48 s on 16 vCPUs (Intel Xeon).", "HSE06+SOC single point with band energies (14 atoms, 36 k-points, bands at 1 k-point): 2.9 h on 16 vCPUs (Intel Xeon).", "r²SCAN single point (14 atoms, 24 k-points): 41 s on 4 vCPUs (Intel Xeon).", "r²SCAN single point (14 atoms, 192 k-points): 34 s on 16 vCPUs (Intel Xeon).", "r²SCAN single point with band energies (14 atoms, 96 k-points, bands at 176 k-points): 83 s on 16 vCPUs (Intel Xeon).", "Together these used 52 vCPU-hours."]}}